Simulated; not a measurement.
{"material": "amorphous SiO₂/largely crystalline HfO₂ with an oxide layer of 75% Sc and 25% Ba", "family": "dipole layers between amorphous silica and largely crystalline hafnia", "design": {"dopant": "Ba", "codopant": "Sc", "share": 75}, "added_cations_1e14_per_cm2": {"Ba": 1.81, "Sc": 5.44}, "method": "Learned potentials made this structure. NEP89 quenched the two films, and PET-MAD relaxed them, and then, with every mass set to 25 u, melted the middle of the stack at 5000 K, held it at 3200 K for 4.5 ps, cooled it to 1400 K in 9 ps and then to 100 K, and relaxed it. r²SCAN at 500 eV (PAW, Γ point, dipole correction) then relaxed it for up to 12 steps, towards 0.12 eV/Å. Atoms tagged 0 stayed where the potentials put them, and those tagged 2 moved as one body. The undoped stacks' and crystalline oxides' values were calculated beforehand in the DFT code, with the same PAW files. A threshold shift is the vacuum step of a blank, which is the same stack with a layer of HfO₂, less this stack's.", "check_against_measurements": "This method missed its check: for six elements, differences between mean shifts were 0.32 V off, where 0.25 was allowed and predicting no change gives 0.44. That supports a large change's direction, and not its size. The other quantities are unchecked. No measured shift was compared for Ba. Measured with Sc alone, in other stacks: −0.05 V for a whole film of its oxide, with fixed charge taken out (Adachi et al., ECS Transactions 11(4), 157, 2007).", "limits": "There is no silicon channel, gate metal or fixed charge, and the layer was put at the interface by hand. The potentials have no explicit long-range electrostatics. PET-MAD's energies favour large dipoles more than r²SCAN's do, so it probably exaggerates differences between layers. The slab's free faces can set its gap. The melt's height is fixed by an assumed volume for each oxide, which the added thickness mostly repeats.", "note": "This is one small glass. Its step scatters from glass to glass by 0.6 to 1.2 V, depending on the layer, so only the mean of many is a prediction. A state's shares are as the DFT code divides it among the atoms, and another division would give other shares.", "zero_of_the_shifts": "The blank only adds HfO₂ to HfO₂, which should shift nothing, yet its vacuum step lies 0.26 ± 0.05 V from that of the stack with no layer, for an unknown cause. So the zero of these shifts is unsure by about that much, and those from the blank were mostly more negative than the measured ones.", "threshold_shift_of_all_cells_V": {"mean": -0.555, "standard_error": 0.081, "cells": 128, "mean_from_the_stack_with_no_layer": -0.291}, "r2SCAN": {"vacuum_step_hafnia_less_silica_eV": -2.026, "slab_gap_eV": 3.764, "highest_filled_state_shares": {"Si": 0.04, "O": 0.94, "Hf": 0.0, "Ba": 0.0, "Sc": 0.01}, "lowest_empty_state_shares": {"Si": 0.0, "O": 0.42, "Hf": 0.12, "Ba": 0.03, "Sc": 0.43}, "threshold_shift_V": 0.63, "largest_force_left_eV_per_angstrom": 0.094, "dopants": {"Ba": {"effective_coordination_number": 5.14, "oxygen_bond_angstrom": 2.723, "share_of_its_oxygens_on_Si": 0.09, "share_of_its_oxygens_on_Hf": 0.82}, "Sc": {"effective_coordination_number": 4.31, "oxygen_bond_angstrom": 2.03, "share_of_its_oxygens_on_Si": 0.58, "share_of_its_oxygens_on_Hf": 0.32}}, "Si_O_Si_bridges": 42, "oxygens_on_one_Si": 12, "O_O_bonds": 0}, "structure_from_the_learned_potentials": {"cell_angstrom": [10.5, 10.5, 29.0], "elements": "Si O O Si O O O O O O O O O O Si O O O O Si O Si O Si O O O Si O O Si O Si Si O O O O O Si O O Si Si Si Si Si O O O O O O Si Si O O O Si Si Si Si O O O O O O Si Si O O O O Hf O O Hf Hf O O Hf O O O O O Hf Hf O O Hf Hf O O Hf O O O O O Hf O O O Hf Hf Hf O O Hf O O O Hf O O O O O O O O Hf O Hf Hf Hf Hf O O O O O O O O Hf Hf Hf Hf O O O Ba Sc Sc O Sc O O O Ba O O Sc O O O Sc O O Sc", "tags": "1001111100110100100000001010110110011001000101000001100100111100111110012212212222211111122211212111212122211212122211221122112121112212122211111111111111111111111", "positions_angstrom": [[6.01, 5.692, 9.808], [6.033, 1.217, 6.316], [3.886, 8.082, 8.632], [5.24, 4.88, 12.573], [1.217, 1.126, 11.819], [9.558, 5.587, 12.289], [0.441, 9.038, 11.775], [7.272, 4.789, 10.277], [4.447, 2.524, 8.042], [1.002, 2.716, 5.279], [6.819, 0.78, 12.651], [10.112, 0.362, 9.9], [8.086, 0.843, 8.002], [1.584, 7.979, 9.793], [3.244, 1.565, 8.572], [6.092, 9.52, 7.848], [1.088, 3.777, 11.6], [9.304, 9.105, 8.05], [6.905, 5.936, 6.044], [1.547, 9.244, 5.883], [5.449, 5.414, 8.295], [9.769, 4.477, 8.512], [0.288, 3.91, 7.411], [2.596, 6.413, 6.006], [4.844, 8.62, 14.018], [10.462, 9.365, 5.604], [9.294, 0.32, 12.454], [6.982, 0.121, 7.018], [6.553, 7.242, 9.822], [4.937, 5.419, 11.022], [2.14, 1.703, 5.894], [6.381, 2.272, 10.17], [6.718, 8.672, 10.574], [4.805, 9.402, 8.819], [7.857, 9.764, 5.95], [8.875, 3.241, 9.119], [3.999, 5.221, 13.568], [8.753, 5.523, 7.821], [1.642, 5.239, 5.408], [2.081, 2.473, 11.483], [5.622, 3.816, 6.143], [9.032, 7.354, 5.987], [8.516, 5.862, 6.257], [8.26, 1.557, 12.742], [4.952, 2.414, 6.492], [0.034, 0.091, 11.469], [9.152, 8.893, 6.415], [4.192, 6.049, 5.986], [2.104, 0.169, 5.342], [2.278, 7.878, 5.301], [9.487, 4.816, 5.396], [2.788, 2.078, 10.024], [3.002, 8.583, 12.039], [5.515, 5.344, 6.659], [2.284, 7.912, 8.383], [5.324, 9.51, 10.354], [2.138, 6.531, 7.561], [2.01, 1.713, 7.53], [8.878, 10.315, 9.017], [1.621, 7.984, 11.4], [0.334, 5.225, 11.366], [7.695, 3.191, 10.273], [3.814, 0.082, 8.41], [1.738, 9.137, 7.486], [0.011, 5.236, 9.757], [8.576, 2.007, 14.246], [7.892, 9.625, 10.075], [4.23, 0.369, 13.186], [3.536, 9.412, 13.339], [0.465, 4.179, 5.821], [3.65, 2.209, 5.544], [3.611, 6.585, 19.822], [7.34, 10.051, 23.655], [2.092, 3.04, 23.672], [7.563, 8.435, 19.607], [2.092, 10.044, 23.66], [4.536, 6.537, 23.721], [2.291, 8.188, 19.554], [5.965, 3.04, 22.181], [9.78, 3.044, 23.718], [7.34, 3.047, 23.648], [0.72, 10.045, 22.188], [9.781, 6.547, 23.712], [6.388, 4.677, 18.05], [9.002, 3.327, 16.667], [3.886, 10.334, 16.534], [3.403, 2.75, 19.235], [4.96, 3.186, 18.058], [7.578, 4.581, 19.664], [2.092, 6.547, 23.671], [4.536, 3.035, 23.716], [0.722, 3.046, 22.197], [2.302, 4.887, 19.471], [8.708, 2.804, 19.652], [10.105, 4.794, 21.903], [4.944, 9.969, 18.25], [2.128, 8.292, 21.708], [0.922, 9.943, 20.061], [6.176, 10.052, 20.039], [3.727, 8.157, 17.936], [7.377, 8.294, 21.703], [2.598, 8.698, 16.243], [10.103, 8.296, 21.897], [1.1, 6.574, 19.978], [2.131, 4.797, 21.715], [8.635, 8.295, 23.285], [3.384, 1.287, 23.294], [7.471, 1.229, 19.53], [3.813, 4.925, 17.971], [7.378, 4.802, 21.699], [2.054, 1.327, 19.62], [4.535, 10.037, 23.719], [7.997, 7.954, 14.445], [9.781, 10.045, 23.711], [8.631, 1.295, 23.282], [7.375, 1.295, 21.697], [8.73, 10.131, 20.005], [6.365, 5.884, 13.285], [10.104, 1.298, 21.898], [4.848, 1.288, 21.897], [3.39, 10.219, 19.467], [5.708, 6.497, 16.348], [4.854, 4.791, 21.906], [3.384, 8.287, 23.294], [6.168, 2.981, 20.026], [5.1, 6.518, 18.26], [8.632, 4.794, 23.286], [10.06, 9.97, 18.459], [5.966, 10.041, 22.186], [0.996, 3.154, 20.092], [5.834, 3.4, 12.699], [1.218, 4.522, 17.809], [2.128, 1.3, 21.709], [4.852, 8.288, 21.903], [9.173, 5.152, 18.742], [7.342, 6.546, 23.664], [5.954, 1.298, 18.043], [0.722, 6.545, 22.194], [5.971, 6.541, 22.191], [3.387, 4.788, 23.299], [10.153, 3.364, 18.264], [2.338, 9.508, 14.43], [6.553, 6.53, 19.918], [4.468, 2.765, 16.155], [8.341, 6.218, 16.465], [6.806, 9.481, 13.854], [5.191, 1.825, 11.783], [8.483, 2.728, 11.642], [7.991, 1.715, 16.042], [6.496, 0.391, 15.358], [9.019, 8.22, 18.288], [6.226, 8.41, 18.116], [2.407, 4.384, 15.33], [3.333, 2.672, 12.426], [8.58, 0.682, 17.706], [4.845, 6.703, 14.646], [2.966, 6.926, 15.546], [1.389, 6.438, 11.796], [7.037, 8.382, 12.105], [4.687, 1.061, 15.15], [0.662, 1.346, 18.168], [1.197, 8.796, 17.695], [8.069, 6.793, 12.849]]}, "structure_after_r2SCAN": {"cell_angstrom": [10.5, 10.5, 29.0], "elements": "Si O O Si O O O O O O O O O O Si O O O O Si O Si O Si O O O Si O O Si O Si Si O O O O O Si O O Si Si Si Si Si O O O O O O Si Si O O O Si Si Si Si O O O O O O Si Si O O O O Hf O O Hf Hf O O Hf O O O O O Hf Hf O O Hf Hf O O Hf O O O O O Hf O O O Hf Hf Hf O O Hf O O O Hf O O O O O O O O Hf O Hf Hf Hf Hf O O O O O O O O Hf Hf Hf Hf O O O Ba Sc Sc O Sc O O O Ba O O Sc O O O Sc O O Sc", "tags": "1001111100110100100000001010110110011001000101000001100100111100111110012212212222211111122211212111212122211212122211221122112121112212122211111111111111111111111", "positions_angstrom": [[6.032, 5.68, 9.794], [6.033, 1.217, 6.316], [3.886, 8.082, 8.632], [5.264, 4.841, 12.533], [1.22, 1.094, 11.83], [9.583, 5.519, 12.303], [0.453, 9.008, 11.78], [7.291, 4.78, 10.284], [4.447, 2.524, 8.042], [1.002, 2.716, 5.279], [6.821, 0.74, 12.602], [10.12, 0.344, 9.904], [8.086, 0.843, 8.002], [1.557, 7.961, 9.779], [3.244, 1.565, 8.572], [6.092, 9.52, 7.848], [1.111, 3.747, 11.575], [9.304, 9.105, 8.05], [6.905, 5.936, 6.044], [1.547, 9.244, 5.883], [5.449, 5.414, 8.295], [9.769, 4.477, 8.512], [0.288, 3.91, 7.411], [2.596, 6.413, 6.006], [4.863, 8.566, 13.971], [10.462, 9.365, 5.604], [9.296, 0.275, 12.452], [6.982, 0.121, 7.018], [6.573, 7.229, 9.795], [4.954, 5.399, 10.996], [2.14, 1.703, 5.894], [6.388, 2.262, 10.142], [6.728, 8.655, 10.551], [4.805, 9.402, 8.819], [7.857, 9.764, 5.95], [8.882, 3.235, 9.108], [4.01, 5.181, 13.506], [8.753, 5.523, 7.821], [1.642, 5.239, 5.408], [2.093, 2.434, 11.496], [5.622, 3.816, 6.143], [9.032, 7.354, 5.987], [8.516, 5.862, 6.257], [8.257, 1.516, 12.712], [4.952, 2.414, 6.492], [0.04, 0.059, 11.467], [9.152, 8.893, 6.415], [4.192, 6.049, 5.986], [2.104, 0.169, 5.342], [2.278, 7.878, 5.301], [9.487, 4.816, 5.396], [2.829, 2.039, 10.051], [3.024, 8.525, 11.985], [5.515, 5.344, 6.659], [2.284, 7.912, 8.383], [5.333, 9.494, 10.353], [2.138, 6.531, 7.561], [2.01, 1.713, 7.53], [8.88, 10.313, 9.013], [1.621, 7.95, 11.379], [0.35, 5.189, 11.355], [7.703, 3.175, 10.258], [3.814, 0.082, 8.41], [1.738, 9.137, 7.486], [0.012, 5.229, 9.756], [8.568, 1.967, 14.219], [7.9, 9.616, 10.076], [4.245, 0.302, 13.108], [3.558, 9.349, 13.282], [0.465, 4.179, 5.821], [3.65, 2.209, 5.544], [3.591, 6.477, 19.753], [7.337, 9.93, 23.591], [2.089, 2.919, 23.608], [7.546, 8.323, 19.54], [2.089, 9.924, 23.596], [4.532, 6.416, 23.657], [2.264, 8.071, 19.481], [5.961, 2.919, 22.117], [9.776, 2.923, 23.654], [7.336, 2.927, 23.584], [0.716, 9.925, 22.124], [9.778, 6.426, 23.648], [6.377, 4.556, 17.983], [8.972, 3.243, 16.637], [3.878, 10.236, 16.484], [3.385, 2.615, 19.154], [4.946, 3.074, 17.993], [7.559, 4.462, 19.599], [2.089, 6.426, 23.607], [4.532, 2.914, 23.652], [0.718, 2.926, 22.133], [2.279, 4.772, 19.392], [8.69, 2.688, 19.595], [10.102, 4.674, 21.839], [4.925, 9.857, 18.191], [2.125, 8.172, 21.645], [0.9, 9.824, 19.996], [6.163, 9.937, 19.975], [3.711, 8.052, 17.872], [7.373, 8.174, 21.64], [2.582, 8.607, 16.183], [10.1, 8.175, 21.833], [1.08, 6.462, 19.908], [2.128, 4.677, 21.652], [8.631, 8.174, 23.222], [3.381, 1.167, 23.23], [7.456, 1.115, 19.463], [3.802, 4.806, 17.92], [7.375, 4.682, 21.635], [2.037, 1.209, 19.556], [4.532, 9.917, 23.655], [8.02, 7.898, 14.399], [9.778, 9.924, 23.647], [8.628, 1.174, 23.218], [7.372, 1.175, 21.633], [8.718, 10.019, 19.937], [6.381, 5.838, 13.263], [10.1, 1.178, 21.834], [4.845, 1.168, 21.833], [3.37, 10.109, 19.405], [5.696, 6.395, 16.3], [4.85, 4.67, 21.842], [3.381, 8.166, 23.23], [6.15, 2.863, 19.964], [5.081, 6.404, 18.198], [8.628, 4.674, 23.222], [10.039, 9.861, 18.394], [5.962, 9.92, 22.122], [0.983, 3.041, 20.029], [5.842, 3.359, 12.661], [1.205, 4.408, 17.741], [2.125, 1.179, 21.645], [4.849, 8.168, 21.839], [9.166, 5.042, 18.713], [7.338, 6.426, 23.601], [5.941, 1.185, 17.977], [0.719, 6.425, 22.13], [5.967, 6.42, 22.127], [3.384, 4.668, 23.235], [10.136, 3.256, 18.214], [2.364, 9.453, 14.376], [6.537, 6.415, 19.853], [4.454, 2.662, 16.096], [8.321, 6.128, 16.424], [6.83, 9.432, 13.813], [5.193, 1.788, 11.74], [8.494, 2.685, 11.614], [7.944, 1.648, 16.002], [6.473, 0.328, 15.301], [8.99, 8.114, 18.214], [6.214, 8.303, 18.053], [2.42, 4.25, 15.217], [3.325, 2.628, 12.47], [8.562, 0.584, 17.641], [4.839, 6.645, 14.6], [2.957, 6.844, 15.484], [1.396, 6.406, 11.783], [7.044, 8.336, 12.078], [4.649, 0.964, 15.085], [0.647, 1.232, 18.105], [1.173, 8.691, 17.626], [8.077, 6.743, 12.802]]}, "run_times": ["melt and quench of 2 cells with the learned potential PET-MAD, 64 runs (163 atoms): 2,089 to 5,390 s each on 4 vCPUs (AMD EPYC, Intel Xeon).", "r²SCAN relaxation, 128 runs (163 atoms): 116 to 1,160 s each on 16 vCPUs (AMD EPYC, Intel Xeon).", "HSE06 single point, 4 runs (163 atoms): 442 to 1,558 s each on 16 vCPUs (AMD EPYC, Intel Xeon)."]}